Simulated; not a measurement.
{"formula": "Eu3In2O7", "space_group": "Cmc2_1", "property": "Mössbauer parameters", "of": {"nucleus": "151Eu"}, "method": {"name": "r²SCAN", "program": "dft", "known_error": "In our tests its isomer shifts missed 26 measured ones by 1.3 mm/s on average, of a range of 14."}, "notes": ["The parameters are for atoms at rest. Velocities are for the γ ray of 21.54 keV. The coupling is eQVzz, for the ground level's tabulated quadrupole moment Q of +903 mb (Stone, IAEA, INDC(NDS)-0833, 2021). A site's number counts its element's sites in the structure's order.", "The isomer shift is against EuF₃, from the density at the nucleus by a straight line that is fitted to the measured shifts of 26 sites. It spreads the shifts of Eu(II) about half as widely again as they are measured. For Eu(III) it has held only in oxides and a fluoride. Beside Cl and Br, r²SCAN left that ion partly divalent, and its shift 4 mm/s too low. We haven't compared this nucleus's calculated couplings with measured ones.", "Spin–orbit coupling is left out, which can move the gradients at and beside Eu and In. In our tests it moved some heavy elements' by next to nothing, and Bi's in Bi₂Se₃ by over half.", "The gradients are those of the magnetic state, whose order, uneven filling of the orbitals or slight distortion can give a site a gradient or an asymmetry that the structure's symmetry forbids.", "In a metal, Eu that is really trivalent or of intermediate valence can come out too nearly divalent, with a shift that is several mm/s too low.", "The remaining notes are on the crystal's structure and ground state.", "r²SCAN can make the volume of a compound of divalent Eu 5% too small. It also binds trivalent Eu too weakly, by about 0.6 eV for each Eu atom beyond its usual error, in our test against measurement.", "r²SCAN can choose the wrong magnetic order in a metal."], "caution": "The crystal's structure or ground state is in some doubt; see the notes after the results.", "values": {"sites": {"Eu1": {"isomer_shift_mm_per_s": -3.8, "quadrupole_coupling_mm_per_s": null}, "Eu2": {"isomer_shift_mm_per_s": -2.1, "quadrupole_coupling_mm_per_s": null}}, "mean_isomer_shift_mm_per_s": -2.6}, "structure": {"cell": {"a": 20.1, "b": 5.731, "c": 5.941}, "sites": [["Eu", "4a", 0, 0.2301, 0], ["Eu", "8b", 0.1893, 0.2405, 0.1201], ["In", "8b", 0.0997, 0.2574, 0.5595], ["O", "4a", 0, 0.3766, 0.6155], ["O", "8b", 0.0785, 0.0576, 0.2513], ["O", "8b", 0.1282, 0.4476, 0.8568], ["O", "8b", 0.2057, 0.144, 0.5123]], "relaxed_in": "r²SCAN", "starting_structure": "a guess, made by putting other elements into another crystal's structure, and relaxing or resizing it with learned potentials"}, "ground_state": {"method": "r²SCAN", "program": "dft", "energy_above_hull_meV_per_atom": 0, "magnetic_order": "ferromagnetic", "kind_of_order_is_decided_in_this_method": false}, "notes_on_the_results": {"notes": ["At Eu1 the calculation gives a quadrupole coupling eQVzz of −20.64 mm/s, from Vzz = −16.4 at 70° to its shortest bond (to O) and η = 0.47, with Vzz in 10²¹ V/m².", "At Eu2 the calculation gives a quadrupole coupling eQVzz of +14.38 mm/s, from Vzz = +11.4 at 63° to its shortest bond (to O) and η = 0.85 (a coarser mesh of k-points changes it by 3.04 mm/s), with Vzz in 10²¹ V/m².", "No quadrupole coupling is given as a value, since the f shell isn't half full, and this calculation can't be relied on for which of its orbitals are filled.", "No hyperfine field is given, since in our tests at Eu and Gd its contact part was 3 to 8 times the whole measured field.", "The remaining notes are on the crystal's structure and ground state.", "Its Eu has a moment of about 6 μB, which marks it as trivalent, or nearly so. The real trivalent ion has no moment in its ground state, since its orbital moment, which is left out here, cancels its spin. r²SCAN also puts its one empty majority-spin 4f level at or just above the Fermi level, which closes any real gap or makes it far too narrow.", "The magnetic order is undecided, since the lowest states are too close to rank with confidence.", "The ground state's Fermi level lies less than 0.1 eV above a gap of about 0.4 eV, with 2 electrons between them for every 24 atoms. r²SCAN puts europium's filled 4f states too high, which often closes a gap, and then makes its magnetic order unreliable. In that functional the crystal's electrons nearly fill whole bands, so the real one may well be a semiconductor."]}, "run_times": {"this_property": ["r²SCAN single point with electric field gradients, with its SCF unconverged (24 atoms, 576 k-points, spin-polarised): 29 min on 16 vCPUs (Intel Xeon).", "r²SCAN single point with electric field gradients, 2 runs (24 atoms, spin-polarised): 18 min (280 k-points) and 52 min (576 k-points) on 32 vCPUs (Intel Xeon).", "Together these used 45 vCPU-hours."]}}